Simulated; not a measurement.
{"material": "amorphous Ge₃₀P₁₀S₄₀Se₂₀", "nominal_atomic_percent": {"Ge": 30.0, "P": 10.0, "S": 40.0, "Se": 20.0}, "how_its_cells_were_made": "A learned potential (a NEP) cooled 6 melts of about 100 atoms (starting temperature 1200 K) at 0.7 K/ps, under 0.3 GPa, and another, PET-MAD, annealed them. VASP, in r²SCAN+rVV10 without spin, then relaxed each glass's atoms and volume at 0 K. The melts were cooled under a load, which was chosen to bring six trial glasses near their measured densities. So fast a quench leaves more disorder than a real glass has, and the composition may really crystallise or unmix.", "cell": "Number 2 of 6. One cell's values scatter about the glass's.", "atoms_in_the_cell": {"Ge": 30, "P": 10, "S": 40, "Se": 20}, "structure": {"method": "A learned potential's quench, last relaxed in r²SCAN+rVV10 by our DFT code.", "cubic_cell_side_angstrom": 13.97, "positions_angstrom": {"Ge": [[1.32, 5.75, 10.79], [11.8, 5.86, 3.01], [12.19, 10.97, 9.24], [5.87, 6.0, 8.93], [7.17, 13.58, 12.5], [7.35, 7.89, 3.21], [5.13, 6.83, 12.21], [13.06, 7.17, 13.53], [12.18, 3.64, 13.72], [3.12, 13.74, 13.42], [10.4, 8.62, 1.29], [6.98, 4.13, 11.71], [12.48, 12.13, 5.75], [6.27, 12.51, 6.09], [8.97, 11.18, 0.64], [2.47, 2.74, 4.02], [0.65, 12.83, 11.15], [8.86, 11.27, 10.22], [13.46, 5.58, 7.39], [12.77, 5.37, 10.74], [11.68, 11.86, 2.39], [3.07, 4.68, 7.37], [13.89, 0.62, 13.9], [12.91, 8.99, 6.58], [1.77, 13.16, 2.64], [3.7, 13.68, 9.64], [3.45, 8.14, 3.57], [2.69, 7.33, 13.92], [7.52, 9.0, 8.87], [8.6, 4.65, 4.49]], "P": [[9.53, 2.16, 12.72], [5.18, 4.48, 3.67], [3.44, 0.66, 6.56], [0.9, 11.99, 5.77], [7.01, 1.81, 5.72], [5.85, 9.46, 4.42], [7.74, 1.5, 13.86], [5.83, 11.47, 8.21], [0.92, 4.43, 4.53], [7.16, 3.74, 2.86]], "S": [[9.5, 10.23, 2.65], [0.97, 7.72, 12.32], [3.86, 3.36, 2.37], [1.8, 7.6, 1.89], [1.34, 11.28, 3.8], [7.25, 6.21, 12.5], [11.98, 8.85, 8.6], [8.79, 3.06, 10.97], [7.33, 9.83, 10.96], [8.16, 6.71, 5.1], [0.27, 10.91, 10.15], [1.87, 1.62, 13.49], [5.05, 5.88, 6.92], [4.67, 7.46, 10.13], [8.23, 13.42, 10.55], [8.03, 13.95, 6.18], [10.92, 11.13, 11.07], [11.83, 12.7, 7.87], [7.16, 11.13, 4.58], [9.31, 9.28, 13.45], [13.57, 5.19, 0.57], [9.89, 6.58, 1.88], [0.15, 12.75, 1.15], [12.58, 1.92, 1.12], [4.4, 13.36, 5.13], [10.29, 12.92, 0.68], [5.6, 4.02, 9.98], [7.29, 1.77, 3.55], [5.74, 9.45, 7.59], [6.25, 2.92, 13.5], [4.78, 9.85, 2.62], [10.72, 4.08, 3.97], [2.21, 11.95, 12.49], [1.13, 0.95, 3.84], [12.84, 13.72, 12.14], [11.61, 10.14, 5.23], [3.91, 2.59, 5.75], [8.34, 3.32, 6.36], [2.4, 5.67, 5.32], [8.92, 10.6, 8.1]], "Se": [[6.73, 11.72, 13.92], [12.75, 8.93, 1.12], [11.51, 13.59, 4.2], [5.25, 6.48, 2.55], [9.85, 3.95, 0.13], [3.6, 11.53, 8.72], [12.57, 3.09, 11.49], [8.15, 6.74, 8.79], [3.66, 5.27, 13.24], [11.59, 5.07, 8.7], [11.35, 6.9, 11.96], [5.03, 1.01, 8.19], [3.93, 13.18, 1.58], [12.84, 6.91, 5.52], [4.47, 8.78, 13.35], [1.25, 6.77, 8.5], [1.55, 0.63, 9.84], [0.03, 3.46, 6.42], [4.84, 0.39, 11.79], [1.1, 9.99, 6.8]]}}, "density": {"method": "The volume that VASP's r²SCAN+rVV10 gave after the learned potential's quench.", "known_error": "It was about 4% under the measured density in 32 chalcogenide glasses and films.", "g_per_cm3": 3.26}, "thermal_conductivity": {"method": "Calculated by the harmonic theory of Allen and Feldman, in r²SCAN+rVV10 without spin, by our plane-wave PAW DFT code. That relaxed the cell's atoms again at its volume, to 0.003 eV/Å, and found its force constants by perturbation theory, at 300 eV and Γ. They were interpolated to 4×4×4 wavevectors. The long-ranged forces of the Born charges are left out in this cell, where the filled and empty levels at that k-point, which may be a defect's, lie within 0.5 eV, and the levels there are smeared by 0.05 eV. A mode's diffusivity sums its couplings to the others by the heat flux, and we gave that sum's delta function a Gaussian's standard deviation of 0.57 meV, which is four spacings of the lower half of the modes. The modes have Bose–Einstein statistics, and the structure is frozen at every temperature. Anharmonicity, the long free paths of sound waves, any electrons' heat and a film's interfaces are left out.", "known_error": "It usually reads low, and it failed its check on changes. For about 35 chalcogenide glasses and films at room temperature, it gave a median of about 0.75 of the measured value, and 0.6 to 1.15 for eight in ten. Most bulk selenides read about 0.7, as did Ge₂Sb₂Te₅, the best-measured film, while one laboratory's films and two Te-rich glasses mostly read high. It followed the changes among bulk Ge–Ga–Se glasses, but among like tellurides it did worse than assuming none. Other temperatures are unchecked, and many such glasses soften or crystallise below 600 K.", "cautions": ["Some of these results are doubtful; see the notes after them."], "at_300_k_w_per_m_k": 0.185, "along_x_y_and_z_at_300_k_w_per_m_k": [0.176, 0.189, 0.189], "by_temperature_w_per_m_k": {"100 K": 0.158, "150 K": 0.172, "200 K": 0.179, "250 K": 0.182, "300 K": 0.185, "400 K": 0.187, "500 K": 0.188, "600 K": 0.189}, "notes_on_the_results": {"cautions": ["In this cell, some interpolated modes away from Γ are imaginary, and are left out."]}}, "run_times": ["r²SCAN+rVV10 relaxation, perturbation theory and Allen–Feldman sums in our DFT code (100 atoms): 530 s on 16 vCPUs (AMD EPYC)."]}